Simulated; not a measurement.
{"formula": "SrRhO2", "space_group": "Cmcm", "property": "plasma frequency and Fermi velocity", "method": {"name": "r²SCAN", "program": "The DFT code and BoltzTraP2 26.3.1", "known_error": "In our tests on 28 metals, its plasma frequencies missed the measured ones by 13% in the median and were mostly too high, most of all in the magnets Fe and FeSn, at 1.7 and 2.6 times the measured."}, "notes": ["BoltzTraP2 interpolated the bands from 1967 irreducible k-points. The sums over the Fermi surface are at 300 K, without spin–orbit coupling. The plasma frequency is Drude's, unscreened. All electrons are taken to have one mean free path λ, which isn't calculated. Correlations that make electrons heavier are left out.", "These are the figures of the magnetic order that is given, and can change much with that order.", "The remaining notes are on the crystal's structure and ground state.", "Without a U, r²SCAN can turn an insulating oxide or halide with moments into a metal.", "r²SCAN can give a metal moments that are too large, or that the real one lacks, and can choose the wrong order."], "caution": "Some of these results are doubtful; see the notes after them.", "values": {"plasma_frequency_eV": 3.04, "rms_fermi_velocity_1e5_m_per_s": 4.61, "resistivity_times_mean_free_path_1e-16_ohm_m2": 30.1, "lowest_plasma_frequency_eV": 0.45, "highest_plasma_frequency_eV": 5.2, "resistivity_times_mean_free_path_along_best_axis_1e-16_ohm_m2": 10.8, "resistivity_times_mean_free_path_along_worst_axis_1e-16_ohm_m2": 517, "spin_polarisation_of_current_percent": -3}, "structure": {"cell": {"a": 5.582, "b": 8.685, "c": 4.989}, "sites": [["Sr", "4c", 0, 0.3492, 0.25], ["Rh", "4a", 0, 0, 0], ["O", "8g", 0.2391, 0.0984, 0.25]], "relaxed_in": "r²SCAN", "starting_structure": "a calculated one from the Alexandria database"}, "ground_state": {"method": "r²SCAN", "program": "dft", "energy_above_hull_meV_per_atom": 80, "magnetic_order": "ferromagnetic", "kind_of_order_is_decided_in_this_method": false}, "notes_on_the_results": {"notes": ["The plasma frequency is 5.20 eV along c, 0.74 along a and 0.45 along b, with a root mean square of 3.04.", "The resistivity times λ is 10.8 × 10⁻¹⁶ Ω m² along c, 196 along a and 517 along b, with a harmonic mean of 30.1.", "The mean plasma frequency is 2.12 eV for the majority spin and 2.18 eV for the minority spin, which add in squares. In these sums the two spins have 0.04 and 0.22 states per eV and atom, with root-mean-square velocities of 8.44 and 3.57 × 10⁵ m/s. With one relaxation time, the current's spin polarisation is 3%, in favour of the minority spin.", "Its free electrons move almost only along one direction. Such a metal often opens a gap by a Peierls distortion, which needs a larger cell or less symmetry than the relaxation allows.", "The remaining notes are on the crystal's structure and ground state.", "The magnetic order is undecided, since the lowest states are too close to rank with confidence."]}, "run_times": {"this_property": ["r²SCAN single point with band energies, 8 runs (8 atoms, 672 k-points, spin-polarised): from 17 s (bands at 117 k-points) to 34 s (bands at 983 k-points) on 16 vCPUs (AMD EPYC), summing to 2.9 min.", "BoltzTraP2, band interpolation and Boltzmann transport, 4 runs (8 atoms, 5 bands): from 5 s (117 irreducible k-points) to 21 s (1,967 irreducible k-points) on 4 vCPUs (Intel Xeon), summing to 37 s.", "Together these used 49 vCPU-minutes."]}}